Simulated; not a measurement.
{"formula": "Ti2IrPd5", "space_group": "Pbam", "property": "Bader charges", "method": {"name": "r²SCAN, with Bader's analysis of the density", "program": "our DFT code", "known_error": "In our tests on over 100 crystals, our DFT code's and VASP's mean charges of an element differed by 0.01 e in the median, and by about 0.3 e at most, in perchlorates, where our DFT code's match a calculation with all the electrons."}, "notes": ["A Bader charge is not an oxidation state: in a salt it's usually smaller, and in an alloy it also counts how the atoms share the space.", "Our own script averages the atoms' charges, and gives any maximum of the density on a bond between two like atoms of a non-metal or metalloid to those atoms.", "Electrons between the atoms, as in an electride, count as an atom's unless the density has a maximum there.", "The values leave out spin–orbit coupling."], "structure": {"cell": {"a": 5.523, "b": 11.042, "c": 3.853}, "sites": [["Ti", "4g", 0.2331, 0.119, 0], ["Ir", "2b", 0, 0, 0.5], ["Pd", "2d", 0, 0.5, 0.5], ["Pd", "4g", 0.2461, 0.3743, 0], ["Pd", "4h", 0.0085, 0.7496, 0.5]], "relaxed_in": "r²SCAN", "starting_structure": "a calculated one from the Alexandria database"}, "values": {"mean_charges_e": {"Ti": 1.59, "Ir": -0.83, "Pd": -0.47}, "mean_basin_volumes_Å3": {"Ti": 9.3, "Ir": 18.3, "Pd": 16.1}}, "ground_state": {"method": "r²SCAN", "program": "our DFT code", "energy_above_hull_meV_per_atom": 32, "magnetic_order": "none"}, "run_times": {"this_property": ["Our DFT code, r²SCAN single point with Bader charges (16 atoms, 420 k-points): 33 s on 16 vCPUs (Intel Xeon)."]}}